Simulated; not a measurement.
{"property": "migration barrier of a dopant or an impurity", "host": "AlAs", "host_structure": "zinc-blende", "guest": "Sb", "defect": "interstitial Sb", "charge": 1, "unpaired_electrons": 0, "choice_of_charge": "A rough first look in r²SCAN tried the charges +3, +1, 0 and −1. This one was taken as the lowest of those over part of the gap. It needn't be the stable one at a given Fermi level.", "definition": "The highest point of the lowest path that was found on which the guest can travel without end in at least one direction, counted from the defect's lowest form (a form is a relaxed local minimum), at a fixed charge and spin. As for diffusion in equilibrium, the path needn't pass through that form, though a guest that starts there has to get out of it first. The guest may take a host atom's site while that atom stays beside it (within 3.3 Å for the lowest form, unless the path has a lower one, and about 4.7 Å on the way, or 0.3 Å more in the larger cell). It leaves out the energy to form the defect, and any trapping at others.", "method": "Plane-wave PAW DFT in our DFT code, on the host's r²SCAN lattice, with the supercell fixed and all atoms free. Forms were relaxed from many starts and joined by climbing-image elastic bands, in r²SCAN at 420 eV, in 64 sites with 2×2×2 k-points. The search then went on from its low forms and hops in 216 sites with one mean-value k-point. In all it took 101 relaxations and 72 bands in r²SCAN. r²SCAN's barrier is from single points on the deciding structures, at 520 eV with 2×2×2 k-points. HSE06's adds to each of those the change from r²SCAN to HSE06 in the 64-site cell, where both relaxed the forms and the bands. HSE06 had no search of its own. The barrier has no spin polarisation. Single points at 420 eV, with the searches' k-points, then tested the lowest form and the highest saddle against r²SCAN's triplet and, if that lay under 2.5 eV above, against a start with opposite spins. Warnings about magnetism can come from those. A charged cell has a uniform background, and no correction, which would nearly cancel in a barrier. There is no zero-point, thermal, spin–orbit or added dispersion term.", "known_errors": "Against measured barriers of interstitials, r²SCAN missed 13 in covalent semiconductors, mostly silicon, by 0.11 eV on average (at worst 0.75 too low); 5 of H, Li and He in TiO₂, SnO₂ and In₂O₃ by 0.42 eV on average (at worst 1.15 too low); and 10 loosely measured ones, most in nitrides, by 0.43 eV on average (at worst 1.15 too low). HSE06 did about as well. None was of a halogen or in HfO₂, ZrO₂ or Al₂O₃, and a measured barrier can include trapping or be along a harder direction. The search can miss a lower form or path. A second one, with other random starts and twice the effort, moved 3 of 97 barriers by over 0.1 eV. VASP, on the same structures, came within 0.02 eV of 18 r²SCAN barriers of closed-shell defects in hosts with a gap, on average, and 0.11 at worst.", "migration_barrier_eV": {"r2SCAN": 0.94, "HSE06": 1.0}, "r2SCAN_barrier_is_for_travel": "in all three dimensions", "directions": {"about": "These are r²SCAN's as relaxed, and those by extent count from form A. Directions and planes are in the conventional cell, and stand for their equivalents, which together may span more dimensions than one path does. All but the lowest had a lighter search, and so are upper bounds.", "r2SCAN_barriers_by_extent_of_travel_eV": {"in all three dimensions": 0.96}, "if_it_never_rests_on_a_host_site": {"r2SCAN_barrier_eV": 0.74, "from_a_form_whose_r2SCAN_energy_is_eV": 0.29, "which_is": "Sb between the sites. Nearest to the guest are 1 Al at 2.49 Å, 2 As at 2.60 to 2.61 Å and 2 Al at 3.10 to 3.11 Å."}}, "path": {"about": "Structures and energies here are r²SCAN's as relaxed, before the final single points, and energies count from form A. A letter stands for all of a form's copies by symmetry, and a hop may be taken either way. Up to five of the lowest forms are listed, with those on the path. Other atoms than those named may lie well off their sites.", "forms": {"A": {"r2SCAN_energy_eV": 0.0, "is": "Sb on a site of As, with a displaced As atom 2.7 Å from it. Nearest to the guest are 3 Al at 2.62 to 2.69 Å, 1 As at 2.67 Å and 1 Al at 3.02 Å."}, "B": {"r2SCAN_energy_eV": 0.29, "is": "Sb between the sites. Nearest to the guest are 1 Al at 2.49 Å, 2 As at 2.60 to 2.61 Å and 2 Al at 3.10 to 3.11 Å."}, "C": {"r2SCAN_energy_eV": 0.41, "is": "Sb between the sites. Nearest to the guest are 1 Al at 2.48 Å, 1 As at 2.55 Å, 1 Al at 2.88 Å and 2 As at 2.96 to 3.02 Å."}, "D": {"r2SCAN_energy_eV": 0.46, "is": "Sb 0.3 Å from a site of As, with a displaced As atom 2.6 Å from it. Nearest to the guest are 1 As at 2.60 Å, 2 Al at 2.62 Å and 2 Al at 2.85 to 2.87 Å."}, "E": {"r2SCAN_energy_eV": 0.97, "is": "Sb between the sites. Nearest to the guest are 1 As at 2.54 Å, 1 Al at 2.58 Å, 2 As at 2.87 to 3.04 Å and 2 Al at 2.88 to 2.89 Å."}}, "hops": [{"hop": 1, "between": ["A", "D"], "largest_moves": "As by 2.1 Å", "r2SCAN_energies_along_it_eV": [0.01, 0.03, 0.35, 0.96, 0.58, 0.57, 0.45], "is_the_highest": true}, {"hop": 2, "between": ["B", "D"], "largest_moves": "Sb by 1.9 Å, As by 1.9 Å and Al by 1.1 Å", "r2SCAN_energies_along_it_eV": [0.29, 0.39, 0.4, 0.53, 0.75, 0.63, 0.46]}, {"hop": 3, "between": ["A", "A"], "largest_moves": "As by 2.1 Å", "r2SCAN_energies_along_it_eV": [0.0, 0.12, 0.41, 0.52, 0.42, 0.09, 0.01]}], "a_sequence_of_hops_that_repeats": [1, 2, 2, 1, 3], "at_the_highest_saddle": "Nearest to the guest are 3 Al at 2.65 to 2.67 Å, 1 As at 2.67 Å and 1 Al at 2.92 Å."}, "r2SCAN_as_relaxed_by_sites_in_the_supercell_eV": {"64": 0.88, "216": 0.96, "64, for the larger cell's form and saddle": 0.88}, "structures": {"about": "The cells are the host's r²SCAN ones. The atoms are those within 4.5 Å of the guest, in Å from it, as r²SCAN relaxed them. The saddle needn't lie beside the lowest form.", "space_group": "F-43m (216)", "conventional_cell_ang": [[5.678, 0.0, 0.0], [0.0, 5.678, 0.0], [0.0, 0.0, 5.678]], "supercell_ang": [[0.0, 0.0, 17.034], [17.034, 0.0, 0.0], [0.0, 17.034, 0.0]], "lowest_form": ["Sb 0.00 0.00 0.00", "Al 1.50 -1.58 -1.46", "Al -1.58 1.53 -1.48", "As -2.45 -1.00 0.39", "Al 1.41 1.51 1.72", "Al -1.35 -1.21 2.41", "As 2.75 2.82 0.12", "As 2.81 0.00 -2.78", "As -0.06 2.89 -2.81", "As -0.05 -2.87 -2.84", "As 2.84 -2.87 0.10", "As -2.91 2.85 0.10", "As -2.95 0.02 -2.86", "As 2.82 -0.01 3.00", "As -0.08 2.91 3.02", "As 0.09 -2.93 3.13", "As -3.14 -3.16 -0.34", "As -2.98 0.28 3.35"], "highest_saddle": ["Sb 0.00 0.00 0.00", "Al 1.41 -1.40 -1.75", "Al -1.73 -1.35 1.52", "Al 1.35 1.73 1.52", "As -1.84 1.85 0.56", "Al -1.60 1.61 -1.84", "As 2.66 -2.66 -0.06", "As -0.18 -2.70 2.84", "As 2.70 0.18 2.84", "As -0.21 -2.71 -2.98", "As 2.72 0.22 -2.98", "As -3.05 -2.68 -0.06", "As 2.68 3.05 -0.06", "As -3.09 0.14 2.93", "As -0.14 3.10 2.93", "As -3.08 0.14 -3.01", "As -0.13 3.09 -3.01", "Al 1.22 -4.09 1.36", "Al 4.09 -1.22 1.36"]}, "warnings_in_any_run_including_those_set_aside": {"cutoff_below_recommended": "The cutoff of 420 eV is below the recommended 500 eV.", "neb_end_point": "The last end point has a residual force of 0.0632 eV/Å, so the barrier from this end point is underestimated.", "barrier_in_doubt": "The path is highest at an end point, so it has no barrier, to the accuracy of force_tolerance.", "lost_moment": "An atom or the cell lost its initial magnetic moment."}, "run_times": ["a first look at one charge, with several r²SCAN relaxations side by side, in our DFT code (65 atoms): 574 s on 16 vCPUs (AMD EPYC).", "a stretch of the search, which is many r²SCAN relaxations and elastic bands, in our DFT code, 6 runs (65 to 217 atoms): 3,280 to 7,396 s each on 16 vCPUs (AMD EPYC).", "r²SCAN single point, in our DFT code, 2 runs (65 atoms): 36 to 44 s each on 16 vCPUs (AMD EPYC).", "r²SCAN single point, at the higher cutoff and on the finer mesh, in our DFT code, 4 runs (217 atoms): 282 to 396 s each on 16 vCPUs (AMD EPYC).", "relaxations in r²SCAN and then in HSE06, in our DFT code (65 atoms): 231 s on 16 vCPUs (AMD EPYC).", "elastic bands in r²SCAN and then in HSE06, with their ends' relaxations, in our DFT code, 3 runs (65 atoms): 1,181 to 1,848 s each on 16 vCPUs (AMD EPYC).", "HSE06 single point, in our DFT code (65 atoms): 167 s on 16 vCPUs (AMD EPYC).", "r²SCAN single points that test a closed shell against spin-polarised states, in our DFT code (217 atoms): 1,599 s on 16 vCPUs (AMD EPYC).", "r²SCAN and HSE06 single points that test a closed shell against spin-polarised states, in our DFT code, 2 runs (65 atoms): 1,048 to 1,126 s each on 16 vCPUs (AMD EPYC)."]}